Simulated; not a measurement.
{"formula": "Y4RhAg3", "space_group": "P4/mmm", "property": "electric field gradients and quadrupole couplings", "method": {"name": "r²SCAN", "program": "dft", "known_error": "In our tests on 74 crystals, 83 quadrupole couplings of various elements lay typically 10% from the measured ones, and within 25% four times in five, though small ones can be far off."}, "caution": "Some of these results are doubtful; see the notes after them.", "structure": {"cell": {"a": 3.545, "c": 14.504}, "sites": [["Y", "2g", 0, 0, 0.1133], ["Y", "2g", 0, 0, 0.3717], ["Rh", "1c", 0.5, 0.5, 0], ["Ag", "1d", 0.5, 0.5, 0.5], ["Ag", "2h", 0.5, 0.5, 0.2442]], "relaxed_in": "r²SCAN", "starting_structure": "a calculated one from the Alexandria database"}, "values": {"sites": null}, "ground_state": {"method": "r²SCAN", "program": "dft", "energy_above_hull_meV_per_atom": 9, "magnetic_order": "none"}, "notes_on_the_results": {"notes": ["The gradients are for atoms at rest. Vzz is the tensor's principal value of largest size, in 10²¹ V/m², and η its asymmetry. A site's number counts its element's sites in the structure's order. None is given as a value, since a gradient at Ag didn't settle.", "The gradient at Ag1 didn't settle, since its Vzz of about −0.15 changes by 0.04 on a coarser mesh of k-points.", "The gradient at Ag2 didn't settle, since its Vzz of about +0.04 changes by 0.16 on a coarser mesh of k-points.", "Vzz at other sites: Y1 +0.85, Y2 −1.50, Rh −0.45. Vzz at Rh is unsure, since it changes much with the k-points.", "At another element's site that isn't called unsure, a coarser mesh of k-points may change the gradient by up to a quarter, or by 0.04 × 10²¹ V/m² where it is small."]}, "run_times": {"this_property": ["r²SCAN single point with electric field gradients (8 atoms, 2,048 k-points): 13 s on 16 vCPUs (AMD EPYC).", "r²SCAN single point with electric field gradients (8 atoms, 972 k-points): 26 s on 4 vCPUs (AMD EPYC).", "Together these used 5.2 vCPU-minutes."]}}